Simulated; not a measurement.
{"kind": "a ferroelectric domain wall in a random alloy", "material": "Al₀.₇₅₀Sc₀.₂₅₀N", "phase": "wurtzite (P6₃mc), whose non-polar parent has flat hexagonal layers. That phase is assumed, and needn't be the stable one, nor switch in practice", "condition": "on its own relaxed lattice", "wall": "180° wall on (21-30), an IDB* with a kink every 2½ cells, whose step moves those kinks", "method": "Plane-wave PAW DFT at 0 K, with no applied field and no zero-point energy, in the DFT code, whose builds are named with the runs below. The main method is r²SCAN+rVV10, on whose forces the structures were relaxed. The periodic cell has 216 sites and two walls, and is 28 Å long. It holds one random arrangement (number 2), with the guests spread evenly over the planes, and its lattice is the single domain's, relaxed in the host's shape. The wall's energy is the mean of four walls, from two cells in which the domains have changed places, so that the alloy's local preference for either domain cancels. One wall was then put at four places, 1.1 Å apart, which climbing elastic bands join. The learned potential PET-MAD proposed starts and steps. It relaxed 6 shaken copies of each single domain, 11 of each place of the wall and several starting paths for each band, and DFT tried the lowest. A copy of a single domain in which a row had reversed wasn't counted, though in a rich alloy one can be lower. The values in r²SCAN, PBEsol, LDA and HSE06 are single points on the main method's structures, stretched as each one's lattice of the pure host is, which tend to agree better than separate relaxations would. In a rich alloy the pure host's stretch leaves the other methods under stress. The DFT code's energies are on a shifted 2×2×1 k-mesh, at a cutoff of 540 eV (510 in HSE06). Its search for lower electronic states was on for each of those points, which were closed shells, without spin. Each step reverses only two columns, so its barrier goes by the few cations in those, and no mean is given.", "numerical_checks": "One arrangement in a small cell is only a sample. Along one series of AlScN the wall's energy strayed from a smooth trend by up to about 20%. Barriers hold only for the cell that is named, since in AlN eight lone defects' effects on one changed by 100% of their mean size, on average, in a cell of twice the area.", "series": ["The 180° wall on (21-30), an IDB* with a kink every 2½ cells, whose step moves those kinks, in AlN alloyed with Sc, in arrangement 2, changing the share of its Al that is replaced", "The 180° wall on (21-30), an IDB* with a kink every 2½ cells, whose step moves those kinks, in AlN with about 25% of its Al replaced, in arrangement 2, changing the guests"], "lab_check": "No measured barrier or binding energy was found, nor any directly measured wall energy, so those are unchecked. The main method met five of six marks on walls' structure and gap, which were set beforehand. At GaN's (10-10) wall one domain's Ga layers lie 7.5 pm along c from the other's N layers, against a measured 8 ± 1 (7% less), and the wall expands by 4.7 pm, against 0 ± 4, which is the miss (1.7% of the planes' spacing; Labat et al., doi:10.1021/acsnano.5b03857). That plane is lower than (11-20), as is seen. The gap there is unchanged within 0.4%, where luminescence suggests a fall of 0.55% (arXiv:1607.04036). That met its mark only barely, so small changes of a gap shouldn't be trusted. In GaN with 31% Sc, the steps between facing columns are 2% larger for the metals, and 15% smaller for N, than those imaged in a film that its authors modelled at that share (arXiv:2312.08645).", "wall_energy_mJ_per_m2": {"r²SCAN+rVV10": 217, "r²SCAN": 207, "PBEsol": 205, "LDA": 216, "HSE06": 205}, "agreement": "The methods agree on the sign of the wall's energy, and span 6% of the largest value.", "frame": "The wall lies in the xy plane, with the domain A above it and B below, and a step moves it upwards, so that B grows. From the non-polar parent, A's cations are shifted against its anions towards +x, and B's towards −x, and at a 90° wall both towards +z as well. A row is a line of atoms along x.", "steps": [{"band": 1, "cations_in_the_rows_that_reverse": {"Al": 3, "Sc": 1}, "barrier_upwards_and_downwards_eV": {"r²SCAN+rVV10": [0.716, 0.697], "r²SCAN": [0.721, 0.701], "PBEsol": [0.649, 0.631], "LDA": [0.669, 0.655], "HSE06": [0.7, 0.683]}}, {"band": 2, "cations_in_the_rows_that_reverse": {"Sc": 1, "Al": 3}, "barrier_upwards_and_downwards_eV": {"r²SCAN+rVV10": [0.668, 0.89], "r²SCAN": [0.676, 0.892], "PBEsol": [0.61, 0.807], "LDA": [0.63, 0.833], "HSE06": [0.658, 0.879]}}, {"band": 3, "cations_in_the_rows_that_reverse": {"Al": 3, "Sc": 1}, "barrier_upwards_and_downwards_eV": {"r²SCAN+rVV10": [1.056, 0.733], "r²SCAN": [1.06, 0.746], "PBEsol": [0.951, 0.662], "LDA": [0.983, 0.684], "HSE06": [1.043, 0.724]}}], "in_r²SCAN+rVV10": {"lattice_Å": {"a": 3.214, "c": 5.03}, "shift_between_the_domains_as_a_share_of_the_pure_host's": 0.956, "wall's_area_in_the_cell_Å2": 85.5, "pure_host's_wall_energy_mJ_per_m2": 292, "bonds_and_charges": {"about": "An ion's neighbours are the counter-ions within 1.27 times the mean of its three shortest bonds.", "in_a_single_domain": {"Sc": {"ions_by_number_of_neighbours": {"4": 27}, "shortest_mean_longest_bond_Å": [1.996, 2.061, 2.13], "least_and_most_Bader_charge": [1.86, 1.9]}, "N": {"least_and_most_Bader_charge": [-2.5, -1.96]}, "Al": {"ions_by_number_of_neighbours": {"4": 81}, "shortest_mean_longest_bond_Å": [1.844, 1.907, 1.984], "least_and_most_Bader_charge": [2.49, 2.5]}}, "within_2.9_Å_of_the_walls": {"Sc": {"ions_by_number_of_neighbours": {"4": 12}, "shortest_mean_longest_bond_Å": [2.003, 2.058, 2.132], "least_and_most_Bader_charge": [1.87, 1.9]}, "N": {"least_and_most_Bader_charge": [-2.5, -1.98]}, "Al": {"ions_by_number_of_neighbours": {"4": 36}, "shortest_mean_longest_bond_Å": [1.818, 1.902, 2.022], "least_and_most_Bader_charge": [2.49, 2.5]}}}}, "gap_on_the_k-mesh,_which_misses_Γ,_in_a_single_domain_and_with_the_walls_eV": {"r²SCAN+rVV10": [4.25, 4.08], "HSE06": [5.17, 5.03]}, "structure_in_r²SCAN+rVV10": {"about": "The atoms within 2.9 Å of the plane where the domains were joined, in Å.", "cell": [[10.059, 0.0, 0.0], [0.0, 8.504, 0.0], [-0.013, 3.045, 28.474]], "atoms": ["Sc -0.358 2.479 -2.802", "N 2.656 2.443 -2.826", "Al 4.612 2.406 -2.764", "N 7.641 2.447 -2.792", "Al 2.082 4.260 -2.484", "N 0.202 4.408 -2.379", "Al 7.122 4.236 -2.441", "N 5.242 4.142 -2.436", "Al -0.452 7.826 -1.702", "N 2.682 7.984 -1.893", "Sc 4.739 7.936 -1.802", "N 7.657 7.876 -1.719", "Al 2.088 1.201 -1.464", "N 0.177 1.050 -1.473", "Al 7.179 1.226 -1.425", "N 5.285 1.332 -1.381", "Al -0.406 4.967 -0.692", "N 2.688 4.732 -0.789", "Al 4.604 4.755 -0.807", "N 7.725 4.867 -0.765", "Sc 2.200 6.670 -0.368", "N 0.090 6.719 -0.265", "Al 7.140 6.602 -0.369", "N 5.187 6.477 -0.423", "Sc 0.085 1.796 0.435", "N 2.194 1.781 0.369", "Al 5.351 1.863 0.386", "N 7.373 1.829 0.418", "Al 2.762 3.543 0.680", "N -0.309 3.789 0.774", "Al 7.838 3.682 0.718", "N 4.674 3.539 0.574", "Al 0.268 7.288 1.549", "N 2.227 7.363 1.602", "Sc 5.151 7.305 1.454", "N 7.282 7.253 1.418", "Al 2.763 0.671 1.799", "N -0.374 0.487 1.965", "Al 7.804 0.516 1.789", "N 4.661 0.776 1.736", "Al 0.320 4.273 2.474", "N 2.244 4.242 2.432", "Sc 5.196 4.233 2.389", "N 7.276 4.355 2.368", "N -0.250 6.049 2.881", "Al 7.893 6.086 2.803", "N 4.544 6.057 2.897"]}, "run_times": ["r²SCAN+rVV10 relaxation of the unit cell, with starts or steps proposed by the learned potential PET-MAD, and its Berry phases (4 atoms): 26 s on 8 vCPUs (AMD EPYC).", "r²SCAN+rVV10 relaxations and elastic bands of a clean wall in the DFT code, with starts or steps proposed by the learned potential PET-MAD (108 atoms): 710 s on 8 vCPUs (AMD EPYC).", "r²SCAN+rVV10 single points, with a search for lower electronic states (108 atoms): 142 s on 8 vCPUs (AMD EPYC).", "r²SCAN+rVV10 relaxations of the alloy's two single domains, in the DFT code, with starts or steps proposed by the learned potential PET-MAD (216 atoms): 438 s on 16 vCPUs (AMD EPYC).", "r²SCAN+rVV10 relaxations of the alloy with the wall at one place, in the DFT code, with starts or steps proposed by the learned potential PET-MAD, 5 runs (216 atoms): 251 to 346 s each on 16 vCPUs (AMD EPYC).", "r²SCAN+rVV10 elastic bands of one step of the wall, in the DFT code, with starts or steps proposed by the learned potential PET-MAD, 3 runs (216 atoms): 1,436 to 1,949 s each on 16 vCPUs (AMD EPYC, Intel Xeon).", "r²SCAN+rVV10 single points, with a search for lower electronic states (216 atoms): 1,582 s on 16 vCPUs (AMD EPYC).", "r²SCAN relaxation of the unit cell, with starts or steps proposed by the learned potential PET-MAD, and its Berry phases (4 atoms): 22 s on 8 vCPUs (AMD EPYC).", "r²SCAN single points, with a search for lower electronic states (216 atoms): 1,442 s on 16 vCPUs (AMD EPYC).", "PBEsol relaxation of the unit cell, with starts or steps proposed by the learned potential PET-MAD, and its Berry phases (4 atoms): 20 s on 8 vCPUs (AMD EPYC).", "PBEsol single points, with a search for lower electronic states (216 atoms): 387 s on 16 vCPUs (AMD EPYC).", "LDA relaxation of the unit cell, with starts or steps proposed by the learned potential PET-MAD, and its Berry phases (4 atoms): 17 s on 8 vCPUs (AMD EPYC).", "LDA single points, with a search for lower electronic states (216 atoms): 407 s on 16 vCPUs (AMD EPYC).", "HSE06 relaxation of the unit cell, with starts or steps proposed by the learned potential PET-MAD (4 atoms): 19 s on 8 vCPUs (AMD EPYC).", "HSE06 single points, with a search for lower electronic states (216 atoms): 141 s on one H200."]}